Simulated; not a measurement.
{"formula": "Sc4SnC2Te", "space_group": "P-6m2", "property": "Mössbauer parameters", "of": {"nucleus": "119Sn"}, "method": {"name": "r²SCAN", "program": "dft", "known_error": "In our tests its isomer shifts missed 27 measured ones by 0.12 mm/s on average, and its splittings were typically a quarter off, and too large for tin(II)."}, "notes": ["The parameters are for atoms at rest. Velocities are for the γ ray of 23.87 keV. The splitting has the sign of eQVzz, for the excited level's tabulated quadrupole moment Q of −132 mb (Stone, IAEA, INDC(NDS)-0833, 2021).", "The isomer shift is against CaSnO₃ or SnO₂, from the density at the nucleus by a straight line that is fitted to the measured shifts of 27 sites. How well it ranks similar crystals hasn't been tested.", "Spin–orbit coupling is left out, which can move the gradients at and beside Sn and Te. In our tests it moved some heavy elements' by next to nothing, and Bi's in Bi₂Se₃ by over half."], "structure": {"cell": {"a": 3.47, "c": 14.008}, "sites": [["Sc", "2g", 0, 0, 0.344], ["Sc", "2h", "1/3", "2/3", 0.1735], ["Sn", "1a", 0, 0, 0], ["C", "2i", "2/3", "1/3", 0.2604], ["Te", "1d", "1/3", "2/3", 0.5]], "relaxed_in": "r²SCAN", "starting_structure": "a calculated one from the Open Quantum Materials Database"}, "values": {"sites": {"Sn": {"isomer_shift_mm_per_s": 2.22, "quadrupole_splitting_mm_per_s": 3.07, "Vzz_1e21_V_per_m2": -37.0, "asymmetry": 0, "Vzz_axis": "along c"}}}, "ground_state": {"method": "r²SCAN", "program": "dft", "energy_above_hull_meV_per_atom": 35, "magnetic_order": "none"}, "notes_on_the_results": {"notes": ["By Löwdin's projections, Sn's valence shell holds 1.56 s and 2.99 p electrons, of which the p orbital along the axis of Vzz holds 1.34 electrons, and the two across it 0.82 each on average. These counts move charge from anions to cations, so they compare only between sites with like neighbours, and to about 0.03 electron. In our tests such counts followed large changes of a gradient, but not always those of about 10%. In a few test crystals an s electron was worth about +3.6 mm/s of shift, and a p electron −0.4."]}, "run_times": {"this_property": ["r²SCAN single point with electric field gradients (8 atoms, 3,456 k-points): 17 s on 16 vCPUs (AMD EPYC).", "r²SCAN single point with electric field gradients (8 atoms, 1,620 k-points): 35 s on 4 vCPUs (AMD EPYC).", "r²SCAN single point (8 atoms, 784 k-points): 21 s on 4 vCPUs (AMD EPYC).", "Together these used 8.3 vCPU-minutes."]}}